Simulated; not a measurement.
{"formula": "V2Rh5Pt5", "space_group": "C2/m", "property": "plasma frequency and Fermi velocity", "method": {"name": "r²SCAN", "program": "The DFT code and BoltzTraP2 26.3.1", "known_error": "In our tests on 28 metals, its plasma frequencies missed the measured ones by 13% in the median and were mostly too high, most of all in the magnets Fe and FeSn, at 1.7 and 2.6 times the measured."}, "notes": ["The sums over the Fermi surface are at 300 K, without spin–orbit coupling. The plasma frequency is Drude's, unscreened. All electrons are taken to have one mean free path λ, which isn't calculated. Correlations that make electrons heavier are left out."], "caution": "Some of these results are doubtful; see the notes after them.", "values": {"plasma_frequency_eV": 3.58, "rms_fermi_velocity_1e5_m_per_s": 2.8, "resistivity_times_mean_free_path_1e-16_ohm_m2": 12.0, "lowest_plasma_frequency_eV": 3.03, "highest_plasma_frequency_eV": 3.9, "resistivity_times_mean_free_path_along_best_axis_1e-16_ohm_m2": 9.83, "resistivity_times_mean_free_path_along_worst_axis_1e-16_ohm_m2": 16.5}, "structure": {"cell": {"a": 11.484, "b": 3.818, "c": 8.62, "beta": 115.89}, "sites": [["V", "4i", 0.0885, 0, 0.7508], ["Rh", "2a", 0, 0, 0], ["Rh", "4i", 0.1653, 0, 0.501], ["Rh", "4i", 0.2606, 0, 0.2555], ["Pt", "2d", 0, 0.5, 0.5], ["Pt", "4i", 0.3334, 0, 0.9986], ["Pt", "4i", 0.4211, 0, 0.7483]], "relaxed_in": "r²SCAN", "starting_structure": "a calculated one from the Alexandria database"}, "ground_state": {"method": "r²SCAN", "program": "dft", "energy_above_hull_meV_per_atom": 10, "magnetic_order": "none"}, "notes_on_the_results": {"notes": ["The plasma frequency is 3.90 eV along b, 3.74 at 4° from c and 3.03 at 4° from the normal to the bc plane, with a root mean square of 3.58. On their own k-mesh, these sums have 0.88 states per eV and atom at the Fermi level.", "The resistivity times λ is 9.83 × 10⁻¹⁶ Ω m² along b, 11.4 at 4° from c and 16.5 at 4° from the normal to the bc plane, with a harmonic mean of 12.0.", "A check of the slopes at some points suggests that the interpolation makes the plasma frequency about 3% too low."]}, "run_times": {"this_property": ["r²SCAN single point with band energies, 35 runs (12 atoms, 288 k-points): from 13 s (bands at 134 k-points) to 39 s (bands at 941 k-points) on 16 vCPUs (AMD EPYC), summing to 19 min.", "BoltzTraP2, band interpolation and Boltzmann transport, 4 runs (12 atoms, 10 bands): from 3 s (134 irreducible k-points) to 32 s (2,378 irreducible k-points) on 4 vCPUs (AMD EPYC), summing to 46 s.", "BoltzTraP2, band interpolation and Boltzmann transport, 2 runs (12 atoms, 10 bands): 1.9 min (6,860 irreducible k-points) and 13 min (15,062 irreducible k-points) on 32 vCPUs (Intel Xeon).", "Together these used 13 vCPU-hours."]}}